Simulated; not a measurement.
{"formula": "AgCuSbO4", "space_group": "Imma", "property": "Mössbauer parameters", "of": {"nucleus": "121Sb"}, "method": {"name": "r²SCAN", "program": "dft", "known_error": "In our tests its isomer shifts missed 16 measured ones by 0.5 mm/s on average, and its quadrupole couplings missed 83 measured ones of various elements, three of them Sb's, by 10% in the median."}, "notes": ["The parameters are for atoms at rest. Velocities are for the γ ray of 37.13 keV. They are calculated without the U, on the structure and in the magnetic order that r²SCAN+U gave. The coupling is eQVzz, for the ground level's tabulated quadrupole moment Q of −543 mb (Stone, IAEA, INDC(NDS)-0833, 2021).", "The hyperfine field rests on the calculated magnetic order, leaves out its orbital and dipolar parts, and isn't given as a value. At Sb in Pd₂MnSb it was 15% too large (Phys. Rev. C 13, OSTI 7362589).", "The isomer shift is against InSb, from the density at the nucleus by a straight line that is fitted to the measured shifts of 16 sites. In our tests that line put InSb itself at +0.47 mm/s, and not at zero. How well it ranks similar crystals hasn't been tested.", "Spin–orbit coupling is left out, which can move the gradients at and beside Sb. In our tests it moved some heavy elements' by next to nothing, and Bi's in Bi₂Se₃ by over half.", "The gradients are those of the magnetic state, whose order, uneven filling of the orbitals or slight distortion can give a site a gradient or an asymmetry that the structure's symmetry forbids.", "The remaining notes are on the crystal's structure and ground state.", "In our tests on ten oxides and oxychlorides of divalent Cu, the gap in r²SCAN with a U missed measured ones by 0.4 eV on average, and was from 1.0 too narrow to 0.4 too wide.", "r²SCAN+U can choose the wrong magnetic order, or give one to a crystal that really has none.", "Where Cu is beyond divalent, the gap and the moments can be false: r²SCAN with a U gave both to LaCuO₃, whose films are paramagnetic metals (Wang et al., arXiv:2504.07369, 2025)."], "caution": "The crystal's structure or ground state is in some doubt; see the notes after the results.", "structure": {"cell": {"a": 5.695, "b": 6.17, "c": 10.211}, "sites": [["Ag", "4e", 0, 0.25, 0.6753], ["Cu", "4c", 0.25, 0.25, 0.25], ["Sb", "4a", 0, 0, 0], ["O", "8h", 0, 0.0429, 0.1948], ["O", "8i", 0.2283, 0.25, 0.9916]], "relaxed_in": "r²SCAN+U (U = 3 eV on Cu)", "starting_structure": "a calculated one from the Alexandria database"}, "values": {"sites": {"Sb": {"isomer_shift_mm_per_s": 6.93, "quadrupole_coupling_mm_per_s": -4.12, "Vzz_1e21_V_per_m2": 9.41, "asymmetry": 0.71, "Vzz_axis": "along a", "contact_hyperfine_field_T": null}}}, "ground_state": {"method": "r²SCAN+U", "program": "dft", "energy_above_hull_meV_per_atom": 48, "magnetic_order": "ferromagnetic", "kind_of_order_is_decided_in_this_method": false}, "notes_on_the_results": {"notes": ["At Sb the calculation gives a contact hyperfine field of −2.0 T, counted as positive along the crystal's net spin moment.", "By Löwdin's projections, Sb's valence shell holds 1.05 s and 1.78 p electrons, of which the p orbital along the axis of Vzz holds 0.58 electrons, and the two across it 0.60 each on average. These counts move charge from anions to cations, so they compare only between sites with like neighbours, and to about 0.03 electron. In our tests an imbalance of under 0.2 electron followed the gradient poorly. In a few test crystals an s electron was worth about −19 mm/s of shift, and a p electron +1.", "The remaining notes are on the crystal's structure and ground state.", "The magnetic order is undecided, since the lowest states are too close to rank with confidence.", "The electrons with a U may settle in several states, and this is the lowest that a search found in this cell."]}, "run_times": {"this_property": ["r²SCAN single point (14 atoms, 72 k-points, spin-polarised): 32 s on 4 vCPUs (AMD EPYC).", "r²SCAN single point, 2 runs (14 atoms, 240 k-points, spin-polarised): 20 to 21 s each on 16 vCPUs (AMD EPYC).", "r²SCAN single point with electric field gradients (14 atoms, 240 k-points, spin-polarised): 22 s on 16 vCPUs (AMD EPYC).", "Together these used 19 vCPU-minutes."]}}